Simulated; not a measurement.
{"formula": "LaAg2BiS4", "space_group": "P2/m", "property": "dielectric response", "method": {"name": "r²SCAN perturbation theory, at 0 K", "program": "dft", "known_error": "In our tests of r²SCAN on salts of Pb or Bi, without spin–orbit coupling, the electronic permittivity was typically 26% too low where it was over 10 (6 crystals)."}, "notes": ["The indices and the reflectance, at normal incidence, hold well below the gap and above the vibrations, and the polarisability is by Clausius and Mossotti's relation. A single permittivity is a mean over directions, and the single index and the reflectance follow from the mean electronic permittivity. The principal indices are listed lowest first, and the birefringence is their spread.", "Tensors have x along a and y in the plane of a and b, and a Born tensor is that of the atom at its site's listed position, with a row for each direction of the field. An element's sites are numbered in the structure's order.", "The listed frequencies are harmonic, at Γ and transverse, with each degenerate set given once, and a negative one is imaginary. Stability away from Γ wasn't calculated.", "The remaining notes are on the crystal's structure and ground state.", "r²SCAN puts Cu's and Ag's filled d levels too high, so such a compound's gap is typically 0.6 to 1.1 eV too narrow, and can close.", "With spin–orbit coupling a gap in r²SCAN is usually too narrow, so it needn't be nearer the real one than the gap without."], "caution": "Some of these results are doubtful; see the notes after them.", "structure": {"cell": {"a": 6.639, "b": 4.141, "c": 7.183, "beta": 112.1}, "sites": [["Ag", "1a", 0, 0, 0], ["Ag", "1f", 0, 0.5, 0.5], ["La", "1e", 0.5, 0.5, 0], ["Bi", "1g", 0.5, 0, 0.5], ["S", "2m", 0.2467, 0, 0.7399], ["S", "2n", 0.2418, 0.5, 0.2483]], "relaxed_in": "r²SCAN", "starting_structure": "a calculated one from the Alexandria database"}, "values": {"static_permittivity": null, "electronic_permittivity": 10.4, "ionic_permittivity": null, "refractive_index": 3.22, "principal_refractive_indices": [3.011, 3.258, 3.379], "birefringence": 0.368, "reflectance_below_the_gap": 0.277, "electronic_polarisability_Å3_per_formula_unit": 33.1, "static_permittivity_tensor": null, "electronic_permittivity_tensor": [[9.2, 0, -0.43], [0, 11.4, 0], [-0.43, 0, 10.5]], "born_charges_e": [{"site": "Ag1", "mean": 1.89, "tensor": [[1.74, 0, -0.02], [0, 1.74, 0], [0.03, 0, 2.18]]}, {"site": "Ag2", "mean": 1.51, "tensor": [[1.79, 0, -0.02], [0, 1.66, 0], [-0.02, 0, 1.08]]}, {"site": "La", "mean": 3.9, "tensor": [[2.68, 0, -0.53], [0, 4.15, 0], [-0.37, 0, 4.87]]}, {"site": "Bi", "mean": 5.33, "tensor": [[4.11, 0, -1.0], [0, 6.73, 0], [-1.03, 0, 5.16]]}, {"site": "S1", "mean": -3.01, "tensor": [[-2.83, 0, 1.02], [0, -2.92, 0], [0.58, 0, -3.3]]}, {"site": "S2", "mean": -3.3, "tensor": [[-2.33, 0, -0.24], [0, -4.23, 0], [0.12, 0, -3.35]]}], "infrared_active_frequencies_cm-1": [-14, 34, 34, 42, 45, 51, 57, 60, 100, 113, 121, 157, 195, 205, 225], "permittivity_that_each_adds": null, "other_optical_frequencies_cm-1": [175, 177, 195, 198, 238, 273], "highest_polar_longitudinal_frequency_cm-1": 260}, "ground_state": {"method": "r²SCAN", "program": "dft", "energy_above_hull_meV_per_atom": 59, "magnetic_order": "none"}, "notes_on_the_results": {"notes": ["The least direct gap is only 1.26 eV in r²SCAN, whose gaps are usually too narrow, and spin–orbit coupling is left out, so the electronic permittivity and the figures that follow from it may be far off.", "The static permittivity is too unsure to count as a result. A polar vibration, at 14i cm⁻¹, is too near zero to tell whether the crystal would distort, since for such a vibration a real frequency under 20 cm⁻¹ can't be told from an imaginary one. From the electrons and the real vibrations alone, the static permittivity would be 213 along b, and from 31.5 to 49.3 in the plane of a and c, with a mean of 98.0. That leaves out a polar vibration that came out imaginary or at zero, so a real crystal's value may be far higher for a field along that vibration's dipole.", "The lowest optical vibration's kinetic energy is 67% Ag and 22% S, and the highest one's 100% S.", "By site, the lowest vibration's kinetic energy is 62% Ag1 and 17% S1.", "The structure's symmetry forbids piezoelectricity."]}, "run_times": {"this_property": ["r²SCAN DFPT Γ-point phonons, permittivity and Born charges with their ground state (8 atoms, 120 k-points, further k-points of its own for the field's response): 85 s on 16 vCPUs (Intel Xeon).", "r²SCAN DFPT Γ-point phonons with their ground state (8 atoms, 490 k-points): 1.9 min on 16 vCPUs (Intel Xeon).", "Together these used 53 vCPU-minutes."]}}